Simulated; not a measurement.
{"subject": "A step of wet etching: the Si–Si bond of SiF–Si at a corner of a ten-atom cage cut from silicon and capped with H, as on a (111) face, attacked in water by H₃O⁺ (hydrolysis), with 3 further water molecules", "context": "The cluster is a free molecule that stands for one site of silicon, with no lattice to hold it. The etchant is met in acid baths. Clusters and etchants are crossed systematically, so this needn't be a workable etch, and one step's rate isn't a film's etch rate.", "cluster_smiles": "F[Si:1]12[SiH2][SiH]3[SiH2][SiH]([SiH2][SiH]([SiH2]3)[SiH2:2]1)[SiH2]2", "etchant_smiles": "[OH3+:3]", "numbered_atoms": "1 is the centre, 2 leaves it, and 3 or an atom like it attacks. Protons on N, O, S and halogens are free to move, so the names are of the starting forms.", "total_charge": 1, "method": {"search": "A learned potential (OrbMol-v2), with a correction for the solvent that we fitted to DFT, searched at random for the complexes, intermediates and saddles, with protons passing directly or by way of the other molecules. It kept only paths on which the named etchant breaks the named bond, though a water may bind the centre too, and which leave the cluster's other bonds whole. So an attack by another of the molecules, on another bond or on a capping group may be faster. Most of that search ran on a quicker network that we taught to copy the potential, which then refined the lowest. All structures are closed shells, so no path by way of radicals, or of the solid's own electrons and holes, was searched.", "structures_and_vibrations": "B3LYP-D4 in PySCF, in a C-PCM continuum of water with SMD's radii (but at least 2 Å for metals), then converged the lowest candidates, followed each saddle downhill to both its ends by relaxations in short steps, and gave the vibrations, by differences of its forces. Its basis is def2-SVP on H to F, and def2-TZVP on heavier atoms without the main groups' f functions, with diffuse functions on N, chalcogens and halogens. Every structure, vibration and energy here is from DFT or beyond. ", "energies": "Final energies are single points by PySCF, in the def2-TZVPD basis with density fitting, in SMD's continuum of water at 25 °C, with SMD18's radii for Br and I and at least 2 Å for each metal. Elements past Kr have def2's scalar-relativistic core potentials, and there is no other relativity, no spin–orbit coupling and no counterpoise correction. The second continuum is C-PCM, with 1.2 times the van der Waals radii (1.32 Å for H, and at least 2.4 Å for metals) and no surface tensions. The values in a vacuum are on the same structures. There most ions with two or more negative charges don't bind their last electrons, which only the basis holds in. CCSD(T) is a composite estimate of its basis limit in a vacuum, with ωB97M-V's solvation energy added: Hartree–Fock in quadruple zeta, MP2's correlation extrapolated from triple and quadruple zeta (both by PySCF), and Psi4's DLPNO-CCSD(T) less its local MP2 in triple zeta, with its normal cut-offs, but for a tight one on pairs and looser ones on triples. The bases are jun-cc-pV(n+d)Z for H, B to F and Al to Cl, cc-pwCVnZ for the d block, and aug-cc-pwCVnZ less its highest diffuse shell for the heavier p block, with core potentials from Cu on. The d block's outer cores and the heavier p block's d shells are correlated, and other cores are frozen. On 14 small reactions of ours, the local approximation was 0.014 eV (0.6% of their mean size) from canonical CCSD(T) on average, and at most 0.04 eV (3%), and bound every complex a little too weakly. ωB97M-V was repeated in def2-QZVPPD, as a check of the basis. Psi4 repeated ωB97M-V as a second code, with PCMSolver's IEF-PCM on the same spheres, in the median of five tilings. It began from PySCF's orbitals in a small basis, and took from PySCF SMD's surface tensions and any core potentials' integrals.", "charges_and_bond_orders": "Charges, Wiberg's bond orders (both in intrinsic atomic orbitals) and frontier levels are ωB97M-V's in SMD. Atoms are numbered by their lines in that point's own structure, and angles are in degrees.", "free_energies": "A free energy adds to each method's energy the zero-point and thermal terms of a rigid rotor and harmonic oscillator, with Grimme's free-rotor entropy for soft modes, at 1 mol/L. Each state is the lowest arrangement that was found for it, with no symmetry number or entropy of conformers, so values are for one bond. Changes of conformer and of hydrogen bonds, the moves of protons away from an intermediate's centre or within the reactants' and products' complexes, and a metal's uptake of water are all taken to be fast.", "barriers_and_rates": "The barrier is the largest rise in free energy along the path, from the separate reactants, their complex, or any intermediate that is reached before that rise's top. B3LYP-D4, with estimated thermal terms, judges which minima off the path are so reached. But where such a minimum seemed deep enough to raise the barrier, and its way in lay within about 30 kJ/mol of that top, ωB97M-V at 25 °C settles it for all methods. Every method's barrier is along the path that is lowest by ωB97M-V, which needn't be its own lowest. Rates are Eyring's, with no tunnelling or recrossing. The continuum is that of pure water at 25 °C at every temperature, which is a rough stand-in for a hot or concentrated bath, and its own entropy is counted in the energy. Bringing molecules together costs a gas's entropy here, so a barrier from the separate reactants probably grows too fast with temperature, by roughly 15 kJ/mol in 100 K, and these rates give no reliable activation energy."}, "known_errors": "These calculations missed their check against measurements, in every method. On 31 measured rates of molecules in water, ωB97M-V's barriers are 13 kJ/mol (17%) off on average, which is over a hundredfold in rate. It orders 49 of 53 clearly different pairs of molecules' rates rightly, but its differences are about as far off as the measured ones are large. Against 19 etch rates of Si, Ge and their compounds, each taken as one site's barrier, it's 27 kJ/mol (30%) off, and orders only 16 of 21 clear pairs rightly, so it doesn't predict selectivities. Its 22 activation energies are 30 kJ/mol (51%) too low on average. No molecule tested an oxidation, fluoride's attack on Si, or any bond of Si or Ge but Si–O, and nothing tested HfO₂, ZrO₂, a low-k film or any III–V compound but AlN. For Si–Si and Si–H bonds, ωB97M-V's barriers are 4 kJ/mol (5%) off on average against five etch rates of silicon, in baths with no oxidant. H₃O⁺ has to stay beside the bond, and one of its own few waters attacks, so its barrier is probably higher than in a bath. Water's own path also runs in such a bath, so a barrier above water's doesn't mean that this etchant slows the step. In our own tests, three new searches in place of the one, with an earlier and less thorough way of following them up, moved 102 barriers by 4 kJ/mol (6%) on average, 13 of them by over 10, and by at most 26. Converging and vibrating the structures again in a triple-zeta basis on every atom moved 21 smaller cases' barriers by 1.2 kJ/mol (1.4%) on average, and by at most 4. The forces leave out the grid's response. Adding it, on a finer grid, moved 34 structures' free energies by 0.3 kJ/mol on average (0.4% of a typical barrier), and by at most 3.", "separate_reactants": {"about": "The zero of every level is the cluster alone at 1 mol/L, and the etchant together with its waters at 1 mol/L, each in the continuum.", "cluster": {"centre": "Si2", "centre's_charge": 0.58, "centre's_neighbours": [{"atoms": "Si2–Si10", "group": "SiH₂(Si), which leaves", "length_ang": 2.349, "bond_order": 0.96, "charge": 0.2}, {"atoms": "Si2–F1", "group": "F", "length_ang": 1.654, "bond_order": 0.59, "charge": -0.59, "hydrogen_bonds_accepted": 0, "angle_from_the_leaving_atom": 108}, {"atoms": "Si2–Si3", "group": "SiH₂(Si)", "length_ang": 2.35, "bond_order": 0.96, "charge": 0.2, "angle_from_the_leaving_atom": 110}, {"atoms": "Si2–Si11", "group": "SiH₂(Si)", "length_ang": 2.35, "bond_order": 0.96, "charge": 0.2, "angle_from_the_leaving_atom": 110}], "highest_filled_eV": -9.364, "lowest_empty_eV": -0.008}, "etchant_with_its_waters": {"molecules": "H₃O⁺ + 3 H₂O", "highest_filled_eV": -12.24, "imaginary_modes_counted_as_real_per_cm": ["30i"]}}, "mechanism": "associative: the centre takes a new group, and the bond breaks afterwards", "lowest_path_found": [{"point": "the reactants' complex", "molecules": "Si₁₀H₁₅F + H₃O⁺ + 3 H₂O", "free_energy_at_25_C_kJ_per_mol": {"ωB97M-V": 36.0, "PBE0-D3(BJ)": 32.9, "r²SCAN-D4": 35.7, "LC-ωPBE-D3(BJ)": 36.0, "ωB97M-V in C-PCM": 44.2}, "energy_without_thermal_terms_by_ωB97M-V_kJ_per_mol": -24.5, "centre": "Si2", "centre's_charge": 0.55, "centre's_neighbours": [{"atoms": "Si2–Si10", "group": "SiH₂(Si), which leaves", "length_ang": 2.35, "bond_order": 0.97, "charge": 0.21}, {"atoms": "Si2–F1", "group": "F", "length_ang": 1.669, "bond_order": 0.58, "charge": -0.57, "hydrogen_bonds_accepted": 2, "angle_from_the_leaving_atom": 109}, {"atoms": "Si2–Si3", "group": "SiH₂(Si)", "length_ang": 2.35, "bond_order": 0.97, "charge": 0.21, "angle_from_the_leaving_atom": 111}, {"atoms": "Si2–Si11", "group": "SiH₂(Si)", "length_ang": 2.35, "bond_order": 0.97, "charge": 0.22, "angle_from_the_leaving_atom": 110}], "imaginary_modes_counted_as_real_per_cm": ["118i", "25i"]}, {"point": "saddle 1", "what": "Between the two ends of its descents, Si2–O14 forms and H32 moves from O15 to O12.", "unstable_mode_per_cm": "45i", "that_mode_mostly_changes": ["O15–H32", "Si2–O14", "O12–H32"], "free_energy_at_25_C_kJ_per_mol": {"ωB97M-V": 119.7, "PBE0-D3(BJ)": 119.2, "r²SCAN-D4": 114.9, "LC-ωPBE-D3(BJ)": 125.1, "ωB97M-V in C-PCM": 129.7}, "energy_without_thermal_terms_by_ωB97M-V_kJ_per_mol": 51.7, "centre": "Si2", "centre's_charge": 0.68, "centre's_neighbours": [{"atoms": "Si2–Si10", "group": "SiH₂(Si), which leaves", "length_ang": 2.427, "bond_order": 0.87, "charge": 0.1}, {"atoms": "Si2–F1", "group": "F", "length_ang": 1.78, "bond_order": 0.4, "charge": -0.6, "hydrogen_bonds_accepted": 1, "angle_from_the_leaving_atom": 157}, {"atoms": "Si2–Si3", "group": "SiH₂(Si)", "length_ang": 2.383, "bond_order": 0.92, "charge": 0.17, "angle_from_the_leaving_atom": 95}, {"atoms": "Si2–Si11", "group": "SiH₂(Si)", "length_ang": 2.346, "bond_order": 0.96, "charge": 0.2, "angle_from_the_leaving_atom": 103}, {"atoms": "Si2–O14", "group": "OH₂", "length_ang": 1.926, "bond_order": 0.42, "charge": -0.67, "hydrogen_bonds_accepted": 0, "angle_from_the_leaving_atom": 84}], "other_changing_bonds": [{"atoms": "O12–H32", "length_ang": 1.132, "bond_order": 0.49}, {"atoms": "O15–H32", "length_ang": 1.302, "bond_order": 0.34}]}, {"point": "intermediate 1", "what": "an adduct", "molecules": "Si₁₀H₁₇OF + H₃O⁺ + 2 H₂O", "free_energy_at_25_C_kJ_per_mol": {"ωB97M-V": 115.1, "PBE0-D3(BJ)": 115.0, "r²SCAN-D4": 112.6, "LC-ωPBE-D3(BJ)": 119.6, "ωB97M-V in C-PCM": 133.7}, "energy_without_thermal_terms_by_ωB97M-V_kJ_per_mol": 44.4, "centre": "Si2", "centre's_charge": 0.69, "centre's_neighbours": [{"atoms": "Si2–Si10", "group": "SiH₂(Si), which leaves", "length_ang": 2.45, "bond_order": 0.83, "charge": 0.08}, {"atoms": "Si2–F1", "group": "F", "length_ang": 1.806, "bond_order": 0.38, "charge": -0.63, "hydrogen_bonds_accepted": 1, "angle_from_the_leaving_atom": 165}, {"atoms": "Si2–Si3", "group": "SiH₂(Si)", "length_ang": 2.356, "bond_order": 0.94, "charge": 0.18, "angle_from_the_leaving_atom": 97}, {"atoms": "Si2–Si11", "group": "SiH₂(Si)", "length_ang": 2.356, "bond_order": 0.95, "charge": 0.21, "angle_from_the_leaving_atom": 96}, {"atoms": "Si2–O15", "group": "OH₂", "length_ang": 1.885, "bond_order": 0.47, "charge": -0.67, "hydrogen_bonds_accepted": 0, "angle_from_the_leaving_atom": 85}]}, {"point": "held point 1", "what": "No lower saddle was found for this part, in which Si2–Si10 breaks and H37 moves from O14 to O15. In its place this is the structure relaxed with Si2–Si10 held apart, from which DFT falls to the bonded side when it's let go.", "force_left_on_that_bond_eV_per_ang": 0.03, "free_energy_at_25_C_kJ_per_mol": {"ωB97M-V": 165.0, "PBE0-D3(BJ)": 165.9, "r²SCAN-D4": 162.3, "LC-ωPBE-D3(BJ)": 185.9, "ωB97M-V in C-PCM": 192.0}, "energy_without_thermal_terms_by_ωB97M-V_kJ_per_mol": 102.3, "centre": "Si2", "centre's_charge": 1.13, "centre's_neighbours": [{"atoms": "Si2–Si10", "group": "SiH₂(Si), which leaves", "length_ang": 3.819, "bond_order": 0.05, "charge": -0.28}, {"atoms": "Si2–F1", "group": "F", "length_ang": 1.639, "bond_order": 0.62, "charge": -0.58, "hydrogen_bonds_accepted": 0, "angle_from_the_leaving_atom": 159}, {"atoms": "Si2–Si3", "group": "SiH₂(Si)", "length_ang": 2.365, "bond_order": 0.93, "charge": 0.17, "angle_from_the_leaving_atom": 82}, {"atoms": "Si2–Si11", "group": "SiH₂(Si)", "length_ang": 2.367, "bond_order": 0.92, "charge": 0.16, "angle_from_the_leaving_atom": 84}, {"atoms": "Si2–O14", "group": "OH", "length_ang": 1.681, "bond_order": 0.68, "charge": -0.84, "hydrogen_bonds_accepted": 1, "angle_from_the_leaving_atom": 58}]}, {"point": "intermediate 2", "what": "an intermediate with the bond broken and a new group on the centre", "molecules": "Si₁₀H₁₆OF⁻ + 2 H₃O⁺ + H₂O", "free_energy_at_25_C_kJ_per_mol": {"ωB97M-V": 164.9, "PBE0-D3(BJ)": 162.1, "r²SCAN-D4": 156.5, "LC-ωPBE-D3(BJ)": 183.5, "ωB97M-V in C-PCM": 193.2}, "energy_without_thermal_terms_by_ωB97M-V_kJ_per_mol": 102.4, "centre": "Si2", "centre's_charge": 1.13, "centre's_neighbours": [{"atoms": "Si2–Si10", "group": "SiH₂(Si), which leaves", "length_ang": 4.116, "bond_order": 0, "charge": -0.21}, {"atoms": "Si2–F1", "group": "F", "length_ang": 1.64, "bond_order": 0.61, "charge": -0.59, "hydrogen_bonds_accepted": 0, "angle_from_the_leaving_atom": 141}, {"atoms": "Si2–Si3", "group": "SiH₂(Si)", "length_ang": 2.367, "bond_order": 0.93, "charge": 0.16, "angle_from_the_leaving_atom": 78}, {"atoms": "Si2–Si11", "group": "SiH₂(Si)", "length_ang": 2.356, "bond_order": 0.93, "charge": 0.16, "angle_from_the_leaving_atom": 104}, {"atoms": "Si2–O14", "group": "OH", "length_ang": 1.662, "bond_order": 0.73, "charge": -0.86, "hydrogen_bonds_accepted": 1, "angle_from_the_leaving_atom": 43}]}, {"point": "saddle 2", "what": "Between the two ends of its descents, H36 moves from O13 to O14 and H37 moves from O14 to Si10.", "unstable_mode_per_cm": "275i", "that_mode_mostly_changes": ["Si10–H37", "O14–H37", "O14–H36"], "free_energy_at_25_C_kJ_per_mol": {"ωB97M-V": 161.8, "PBE0-D3(BJ)": 157.0, "r²SCAN-D4": 149.7, "LC-ωPBE-D3(BJ)": 178.1, "ωB97M-V in C-PCM": 188.8}, "energy_without_thermal_terms_by_ωB97M-V_kJ_per_mol": 105.3, "note": "By ωB97M-V, with the thermal terms, it lies under a neighbouring minimum, and so is no barrier from that side.", "centre": "Si2", "centre's_charge": 1.13, "centre's_neighbours": [{"atoms": "Si2–Si10", "group": "SiH₂(Si), which leaves", "length_ang": 4.11, "bond_order": 0, "charge": -0.16}, {"atoms": "Si2–F1", "group": "F", "length_ang": 1.641, "bond_order": 0.61, "charge": -0.59, "hydrogen_bonds_accepted": 0, "angle_from_the_leaving_atom": 140}, {"atoms": "Si2–Si3", "group": "SiH₂(Si)", "length_ang": 2.367, "bond_order": 0.93, "charge": 0.16, "angle_from_the_leaving_atom": 79}, {"atoms": "Si2–Si11", "group": "SiH₂(Si)", "length_ang": 2.355, "bond_order": 0.93, "charge": 0.16, "angle_from_the_leaving_atom": 104}, {"atoms": "Si2–O14", "group": "OH", "length_ang": 1.657, "bond_order": 0.74, "charge": -0.86, "hydrogen_bonds_accepted": 1, "angle_from_the_leaving_atom": 42}], "other_changing_bonds": [{"atoms": "Si10–H37", "length_ang": 1.977, "bond_order": 0.36}, {"atoms": "O13–H36", "length_ang": 1.088, "bond_order": 0.55}, {"atoms": "O14–H36", "length_ang": 1.37, "bond_order": 0.28}, {"atoms": "O14–H37", "length_ang": 1.108, "bond_order": 0.52}]}, {"point": "the products' complex", "molecules": "Si₁₀H₁₇OF + H₃O⁺ + 2 H₂O", "energy_without_thermal_terms_by_ωB97M-V_kJ_per_mol": -87.0, "centre": "Si2", "centre's_charge": 1.12, "centre's_neighbours": [{"atoms": "Si2–Si10", "group": "SiH₃(Si), which leaves", "length_ang": 4.801, "bond_order": 0, "charge": 0.41}, {"atoms": "Si2–F1", "group": "F", "length_ang": 1.638, "bond_order": 0.61, "charge": -0.58, "hydrogen_bonds_accepted": 0}, {"atoms": "Si2–Si3", "group": "SiH₂(Si)", "length_ang": 2.352, "bond_order": 0.94, "charge": 0.17}, {"atoms": "Si2–Si11", "group": "SiH₂(Si)", "length_ang": 2.356, "bond_order": 0.94, "charge": 0.16}, {"atoms": "Si2–O15", "group": "OH", "length_ang": 1.66, "bond_order": 0.75, "charge": -0.86, "hydrogen_bonds_accepted": 1}]}], "barrier": {"range_over_the_methods_kJ_per_mol": 30.9, "that_range_as_percent_of_ωB97M-V's_barrier": 19, "by_ωB97M-V_it_runs": "from the separate reactants to held point 1", "its_parts_by_ωB97M-V_kJ_per_mol": {"energy_in_a_vacuum": 235.9, "the_continuum": -133.6, "zero_point_energy": 4.9, "thermal_enthalpy": -4.7, "minus_T_times_entropy": 62.5}, "the_same_rise_by_the_structures'_B3LYP-D4_kJ_per_mol": 180.7, "the_same_rise_in_repeats_kJ_per_mol": {"ωB97M-V/def2-QZVPPD": 165.6, "ωB97M-V by Psi4": 164.8}}, "rates": [{"celsius": 25, "barrier_by_ωB97M-V_kJ_per_mol": 165.0, "log10_of_the_rate_per_second_with_1_mol_per_L_of_etchant": {"ωB97M-V": -16.1, "PBE0-D3(BJ)": -16.3, "r²SCAN-D4": -15.6, "ωB97M-V in C-PCM": -21.1}, "log10_of_the_dilute_rate_constant_from_the_separate_reactants_by_ωB97M-V_L_per_mol_s": -16.1}, {"celsius": 80, "barrier_by_ωB97M-V_kJ_per_mol": 176.7, "log10_of_the_rate_per_second_with_1_mol_per_L_of_etchant": {"ωB97M-V": -13.3, "PBE0-D3(BJ)": -13.4, "r²SCAN-D4": -12.9, "LC-ωPBE-D3(BJ)": -16.4, "ωB97M-V in C-PCM": -17.5}}, {"celsius": 160, "barrier_by_ωB97M-V_kJ_per_mol": 193.8, "log10_of_the_rate_per_second_with_1_mol_per_L_of_etchant": {"ωB97M-V": -10.4, "PBE0-D3(BJ)": -10.5, "r²SCAN-D4": -10.1, "LC-ωPBE-D3(BJ)": -12.9}}], "another_path": {"mechanism": "direct: no adduct of the new group was found to lie on the path", "points": ["the reactants' complex", {"point": "saddle 3", "what": "Between the two ends of its descents, Si2–O13 forms, Si2–Si10 breaks and H34 moves from O13 to Si10.", "unstable_mode_per_cm": "165i", "that_mode_mostly_changes": ["Si10–H34"], "free_energy_at_25_C_kJ_per_mol": {"ωB97M-V": 167.4, "PBE0-D3(BJ)": 167.1, "r²SCAN-D4": 163.9, "LC-ωPBE-D3(BJ)": 183.1, "ωB97M-V in C-PCM": 184.6}, "energy_without_thermal_terms_by_ωB97M-V_kJ_per_mol": 106.8, "centre": "Si2", "centre's_charge": 1.02, "centre's_neighbours": [{"atoms": "Si2–Si10", "group": "SiH₂(Si), which leaves", "length_ang": 3.472, "bond_order": 0.14, "charge": -0.27}, {"atoms": "Si2–F1", "group": "F", "length_ang": 1.654, "bond_order": 0.59, "charge": -0.57, "hydrogen_bonds_accepted": 1, "angle_from_the_leaving_atom": 162}, {"atoms": "Si2–Si3", "group": "SiH₂(Si)", "length_ang": 2.351, "bond_order": 0.95, "charge": 0.21, "angle_from_the_leaving_atom": 81}, {"atoms": "Si2–Si11", "group": "SiH₂(Si)", "length_ang": 2.354, "bond_order": 0.95, "charge": 0.18, "angle_from_the_leaving_atom": 82}, {"atoms": "Si2–O13", "group": "OH₂", "length_ang": 1.76, "bond_order": 0.56, "charge": -0.7, "hydrogen_bonds_accepted": 0, "angle_from_the_leaving_atom": 65}], "other_changing_bonds": [{"atoms": "Si10–H34", "length_ang": 2.164, "bond_order": 0.2}, {"atoms": "O13–H34", "length_ang": 1.046, "bond_order": 0.62}]}, "the products' complex"], "barrier_at_25_C_kJ_per_mol": {"ωB97M-V": 167.4, "PBE0-D3(BJ)": 167.1, "r²SCAN-D4": 163.9, "LC-ωPBE-D3(BJ)": 183.1, "ωB97M-V in C-PCM": 184.6}}, "a_third_path": {"mechanism": "associative: the centre takes a new group, and the bond breaks afterwards", "points": ["the reactants' complex", "saddle 1", "intermediate 1", {"point": "saddle 4", "what": "Between the two ends of its descents, Si2–Si10 breaks and H32 moves from O12 to Si10.", "unstable_mode_per_cm": "155i", "that_mode_mostly_changes": ["Si10–H32"], "free_energy_at_25_C_kJ_per_mol": {"ωB97M-V": 168.0, "PBE0-D3(BJ)": 168.1, "r²SCAN-D4": 164.7, "LC-ωPBE-D3(BJ)": 184.1, "ωB97M-V in C-PCM": 184.6}, "energy_without_thermal_terms_by_ωB97M-V_kJ_per_mol": 107.2, "centre": "Si2", "centre's_charge": 1.02, "centre's_neighbours": [{"atoms": "Si2–Si10", "group": "SiH₂(Si), which leaves", "length_ang": 3.479, "bond_order": 0.14, "charge": -0.27}, {"atoms": "Si2–F1", "group": "F", "length_ang": 1.653, "bond_order": 0.59, "charge": -0.57, "hydrogen_bonds_accepted": 1, "angle_from_the_leaving_atom": 162}, {"atoms": "Si2–Si3", "group": "SiH₂(Si)", "length_ang": 2.352, "bond_order": 0.95, "charge": 0.21, "angle_from_the_leaving_atom": 81}, {"atoms": "Si2–Si11", "group": "SiH₂(Si)", "length_ang": 2.354, "bond_order": 0.95, "charge": 0.18, "angle_from_the_leaving_atom": 83}, {"atoms": "Si2–O12", "group": "OH₂", "length_ang": 1.759, "bond_order": 0.56, "charge": -0.7, "hydrogen_bonds_accepted": 0, "angle_from_the_leaving_atom": 65}], "other_changing_bonds": [{"atoms": "Si10–H32", "length_ang": 2.163, "bond_order": 0.2}, {"atoms": "O12–H32", "length_ang": 1.045, "bond_order": 0.62}]}, "the products' complex"], "barrier_at_25_C_kJ_per_mol": {"ωB97M-V": 168.0, "PBE0-D3(BJ)": 168.1, "r²SCAN-D4": 164.7, "LC-ωPBE-D3(BJ)": 184.1, "ωB97M-V in C-PCM": 184.6}}, "net_reaction": {"about": "That bond's reaction with the neutral reagent, between separate molecules in the continuum with no explicit water, each at 1 mol/L but for water, which is pure. Against eight measured equilibria, ωB97M-V's net reactions are 28 kJ/mol (109%) too favourable for the four in which HF replaces a borate's OH, and 6 (47%) off on average for the rest.", "smiles": "F[Si]12[SiH2][SiH]3[SiH2][SiH]([SiH2][SiH]([SiH2]3)[SiH2]1)[SiH2]2 + O >> O[Si]1(F)[SiH2][SiH]2[SiH2][SiH]([SiH3])[SiH2][SiH]([SiH2]2)[SiH2]1", "free_energy_at_25_C_kJ_per_mol": {"ωB97M-V": -60.0, "PBE0-D3(BJ)": -38.3, "r²SCAN-D4": -51.3, "LC-ωPBE-D3(BJ)": -45.9, "CCSD(T)": -49.3, "ωB97M-V in C-PCM": -61.3}, "energy_without_thermal_terms_by_ωB97M-V_kJ_per_mol": -82.3}, "other_saddles_or_held_points": {"about": "These are the structures' own B3LYP-D4 energies, with no thermal terms, above the reactants' complex. None is on the paths above.", "list": [{"between": ["the reactants' complex", "a side reaction's product"], "is_a_saddle": true, "energy_kJ_per_mol": 110.2, "changing_bonds_ang": ["F–Si 1.77", "Si–O 1.83", "O–H 1.16", "O–H 1.27"]}, {"between": ["the products' complex", "an adduct"], "is_a_saddle": true, "energy_kJ_per_mol": 130.0, "changing_bonds_ang": ["Si–Si 3.68", "Si–H 2.21", "O–H 1.03", "O–H 1.03", "O–H 1.56"]}]}, "starts_in_the_search": 8383, "doubts": ["Some of these results are doubtful; see the notes after them."], "series": ["A bond at a corner of a ten-atom cage cut from silicon and capped with H, as on a (111) face, in which what changes is the centre's groups", "Si–Si bonds of a centre with F in cages cut from silicon, in which what changes is the site", "SiF–Si at a corner of a ten-atom cage cut from silicon and capped with H, as on a (111) face with each etchant"], "structures_ang": {"the separate cluster": ["F 1.876 -2.134 2.765", "Si 1.092 -1.247 1.609", "Si -1.159 -1.917 1.536", "Si -2.263 -0.641 -0.101", "Si -1.252 -1.003 -2.188", "Si 1.004 -0.361 -2.099", "Si 1.149 1.914 -1.541", "Si 0.135 2.288 0.543", "Si -2.117 1.635 0.453", "Si 1.247 1.026 2.183", "Si 2.115 -1.638 -0.469", "H -1.791 -1.705 2.868", "H -1.241 -3.365 1.202", "H -3.694 -1.060 -0.152", "H -1.957 -0.202 -3.227", "H -1.356 -2.441 -2.560", "H 1.651 -0.600 -3.421", "H 0.465 2.729 -2.583", "H 2.577 2.332 -1.489", "H 0.230 3.733 0.900", "H -2.766 1.877 1.772", "H -2.832 2.444 -0.571", "H 0.624 1.248 3.517", "H 2.680 1.425 2.260", "H 2.031 -3.086 -0.804", "H 3.552 -1.252 -0.402"], "the reactants' complex": ["F 1.039 -2.324 -0.463", "Si 0.930 -0.681 -0.189", "Si -0.374 0.277 -1.893", "Si -0.516 2.588 -1.493", "Si 1.639 3.518 -1.531", "Si 2.959 2.528 0.139", "Si 1.978 2.916 2.236", "Si -0.175 1.983 2.287", "Si -1.505 2.941 0.606", "Si -0.039 -0.334 1.923", "Si 3.103 0.213 -0.242", "O -0.787 -3.434 -2.451", "O -2.298 -3.690 -0.381", "O -0.464 -4.027 1.393", "O -3.657 -1.541 0.058", "H -1.733 -0.326 -1.893", "H 0.262 0.011 -3.212", "H -1.356 3.204 -2.560", "H 2.259 3.298 -2.866", "H 1.555 4.986 -1.293", "H 4.334 3.104 0.107", "H 1.893 4.382 2.482", "H 2.815 2.312 3.309", "H -0.800 2.218 3.621", "H -2.862 2.326 0.630", "H -1.653 4.402 0.853", "H -1.398 -0.936 1.964", "H 0.799 -0.984 2.968", "H 3.719 -0.060 -1.569", "H 3.934 -0.436 0.809", "H -1.749 -3.590 -1.240", "H -0.675 -4.255 -2.958", "H 0.083 -3.256 -2.054", "H -1.614 -3.833 0.368", "H -2.806 -2.819 -0.208", "H 0.341 -3.743 0.926", "H -0.313 -4.957 1.625", "H -3.534 -0.899 -0.660", "H -3.335 -1.084 0.853"], "saddle 1": ["F 0.354 1.052 -1.868", "Si -0.205 0.014 -0.535", "Si 0.049 1.890 0.912", "Si 1.029 1.348 2.982", "Si 2.991 0.107 2.645", "Si 2.489 -1.911 1.558", "Si 0.901 -3.128 2.780", "Si -1.030 -1.818 2.994", "Si -0.477 0.079 4.252", "Si -1.807 -1.134 0.882", "Si 1.610 -1.472 -0.575", "O -0.502 3.265 -2.904", "O -0.878 -0.189 -4.501", "O -1.400 -0.486 -1.960", "O -1.593 2.397 -4.895", "H 0.861 2.982 0.300", "H -1.295 2.476 1.197", "H 1.363 2.614 3.700", "H 3.646 -0.174 3.954", "H 3.953 0.891 1.819", "H 3.736 -2.716 1.401", "H 0.595 -4.398 2.065", "H 1.435 -3.481 4.126", "H -2.099 -2.598 3.686", "H 0.131 -0.312 5.555", "H -1.698 0.884 4.540", "H -2.991 -0.254 1.130", "H -2.360 -2.347 0.196", "H 1.155 -2.762 -1.171", "H 2.700 -0.950 -1.449", "H -1.131 3.695 -2.297", "H -1.055 2.902 -3.822", "H -0.157 2.449 -2.441", "H -1.340 -0.865 -5.025", "H 0.064 -0.300 -4.712", "H -1.158 -0.364 -2.938", "H -1.919 -1.304 -1.873", "H -2.561 2.491 -4.865", "H -1.405 1.422 -4.845"], "intermediate 1": ["F 2.146 -0.085 1.673", "Si 1.102 0.236 0.234", "Si -0.610 -1.141 1.087", "Si -2.673 -0.016 1.177", "Si -2.391 2.098 2.156", "Si -1.017 3.452 0.818", "Si -1.901 3.594 -1.348", "Si -1.932 1.428 -2.241", "Si -3.500 0.202 -1.005", "Si 0.199 0.452 -2.033", "Si 1.151 2.547 0.686", "O 2.242 -2.813 -1.847", "O 2.016 -4.062 0.462", "O 2.911 -2.587 2.213", "O 2.583 -0.555 -0.624", "H -0.296 -1.674 2.443", "H -0.764 -2.320 0.185", "H -3.617 -0.821 2.008", "H -3.719 2.752 2.329", "H -1.785 1.947 3.509", "H -0.925 4.811 1.428", "H -1.044 4.492 -2.172", "H -3.273 4.176 -1.320", "H -2.346 1.478 -3.675", "H -4.823 0.888 -1.000", "H -3.694 -1.153 -1.594", "H 1.109 1.266 -2.901", "H 0.103 -0.877 -2.721", "H 1.869 3.239 -0.425", "H 1.878 2.871 1.945", "H 2.987 -3.111 -2.398", "H 1.456 -2.846 -2.420", "H 2.080 -3.612 -0.440", "H 2.383 -3.389 1.242", "H 1.075 -4.252 0.626", "H 2.584 -2.854 3.088", "H 2.629 -1.648 2.091", "H 2.450 -1.394 -1.185", "H 3.356 -0.719 -0.051"], "held point 1": ["F -1.254 2.687 -2.396", "Si -1.020 1.560 -1.230", "Si -2.479 2.118 0.546", "Si -1.489 2.262 2.672", "Si 0.673 3.151 2.480", "Si 2.033 1.621 1.337", "Si 2.024 -0.457 2.428", "Si -0.122 -1.387 2.610", "Si -1.420 0.187 3.768", "Si -1.055 -1.850 0.490", "Si 1.321 1.446 -0.895", "O 0.566 -3.714 -2.111", "O 1.457 -1.874 -3.619", "O -1.568 0.175 -2.010", "O -0.766 -0.652 -4.235", "H -3.041 3.457 0.201", "H -3.603 1.143 0.540", "H -2.336 3.207 3.462", "H 0.636 4.453 1.756", "H 1.232 3.401 3.838", "H 3.432 2.144 1.294", "H 2.643 -0.253 3.771", "H 2.930 -1.373 1.674", "H 0.028 -2.550 3.546", "H -0.894 0.430 5.144", "H -2.823 -0.295 3.924", "H -2.184 -2.747 0.960", "H -0.060 -2.982 0.182", "H 1.806 0.173 -1.497", "H 1.918 2.568 -1.676", "H 1.258 -4.381 -1.932", "H 0.968 -2.961 -2.704", "H 0.278 -3.332 -1.227", "H 1.957 -2.237 -4.372", "H 2.067 -1.269 -3.158", "H -1.504 -0.593 -1.346", "H -1.115 -0.278 -3.315", "H 0.129 -1.097 -4.062", "H -0.621 0.097 -4.842"], "intermediate 2": ["F 1.363 3.353 -2.120", "Si 0.855 2.188 -1.082", "Si 0.482 3.270 0.990", "Si 0.953 2.007 2.919", "Si 2.835 0.651 2.579", "Si 2.385 -0.835 0.819", "Si 0.409 -2.057 1.197", "Si -1.488 -0.877 1.939", "Si -0.799 0.611 3.617", "Si -2.583 0.352 0.242", "Si 2.438 0.444 -1.149", "O -0.413 -2.225 -2.919", "O -0.781 0.224 -3.774", "O -0.568 1.654 -1.754", "O -2.494 -2.835 -1.597", "H 1.414 4.434 0.983", "H -0.908 3.803 1.012", "H 1.250 3.000 3.995", "H 3.121 -0.101 3.833", "H 4.038 1.468 2.253", "H 3.505 -1.818 0.710", "H 0.105 -2.809 -0.055", "H 0.783 -3.083 2.217", "H -2.303 -1.921 2.644", "H -0.308 -0.104 4.832", "H -1.947 1.458 4.051", "H -3.751 0.861 1.060", "H -3.329 -0.818 -0.411", "H 2.164 -0.387 -2.355", "H 3.802 1.030 -1.285", "H -0.262 -2.856 -3.645", "H -1.640 -2.594 -2.143", "H 0.375 -2.284 -2.348", "H -0.600 -0.728 -3.480", "H -0.106 0.464 -4.436", "H -0.667 0.858 -2.926", "H -1.319 1.316 -1.081", "H -3.201 -3.095 -2.220", "H -2.809 -2.018 -1.110"], "saddle 2": ["F 1.329 3.349 -2.137", "Si 0.849 2.182 -1.087", "Si 0.499 3.274 0.983", "Si 0.962 2.012 2.914", "Si 2.835 0.641 2.578", "Si 2.385 -0.832 0.809", "Si 0.404 -2.049 1.186", "Si -1.487 -0.867 1.937", "Si -0.800 0.628 3.610", "Si -2.583 0.346 0.233", "Si 2.450 0.456 -1.154", "O -0.395 -2.244 -2.912", "O -0.813 0.228 -3.730", "O -0.576 1.619 -1.719", "O -2.486 -2.849 -1.620", "H 1.441 4.430 0.972", "H -0.887 3.818 1.013", "H 1.263 3.001 3.991", "H 3.108 -0.119 3.830", "H 4.046 1.451 2.263", "H 3.499 -1.822 0.702", "H 0.090 -2.798 -0.065", "H 0.775 -3.078 2.203", "H -2.310 -1.906 2.638", "H -0.321 -0.088 4.829", "H -1.949 1.481 4.033", "H -3.745 0.903 1.021", "H -3.331 -0.813 -0.431", "H 2.195 -0.375 -2.365", "H 3.813 1.047 -1.272", "H -0.232 -2.867 -3.642", "H -1.621 -2.610 -2.157", "H 0.389 -2.302 -2.334", "H -0.610 -0.722 -3.459", "H -0.160 0.487 -4.405", "H -0.685 0.862 -2.856", "H -1.353 1.266 -1.013", "H -3.187 -3.105 -2.250", "H -2.802 -2.033 -1.137"], "saddle 3": ["F -1.870 1.826 1.188", "Si -0.559 1.164 0.427", "Si -0.421 2.243 -1.657", "Si -0.545 0.754 -3.471", "Si -1.888 -1.082 -2.892", "Si -0.819 -2.373 -1.249", "Si 1.343 -2.973 -1.930", "Si 2.626 -1.048 -2.300", "Si 1.603 0.053 -4.098", "Si 2.712 0.320 -0.379", "Si -0.743 -1.159 0.761", "O 0.760 1.253 3.965", "O 0.669 1.849 1.486", "O -3.276 0.744 3.371", "O -1.346 -0.189 4.605", "H 0.812 3.071 -1.683", "H -1.594 3.163 -1.696", "H -1.199 1.508 -4.581", "H -2.125 -1.919 -4.101", "H -3.211 -0.612 -2.393", "H -1.638 -3.589 -0.972", "H 1.944 -3.824 -0.862", "H 1.233 -3.816 -3.156", "H 3.962 -1.516 -2.791", "H 1.482 -0.825 -5.297", "H 2.381 1.258 -4.509", "H 3.546 -0.586 0.502", "H 3.773 1.291 -0.851", "H 0.371 -1.587 1.646", "H -2.020 -1.359 1.502", "H 1.581 0.754 4.130", "H 0.695 1.624 2.499", "H 0.817 2.044 4.531", "H 1.525 1.466 1.022", "H -2.188 0.214 4.069", "H -2.931 1.208 2.584", "H -3.739 1.418 3.897", "H -0.521 0.343 4.365", "H -1.201 -1.109 4.316"], "saddle 4": ["F -0.989 0.127 2.683", "Si -0.820 0.257 1.043", "Si -2.694 -0.821 0.118", "Si -2.125 -2.581 -1.331", "Si -0.119 -3.568 -0.619", "Si 1.662 -2.068 -0.911", "Si 1.745 -1.288 -3.121", "Si -0.248 -0.178 -3.655", "Si -1.934 -1.800 -3.534", "Si -0.666 1.600 -2.163", "Si 1.428 -0.283 0.597", "O -1.087 1.992 0.942", "O 2.240 2.249 3.416", "O 1.015 0.472 4.634", "O 0.388 3.656 2.194", "H -3.549 0.202 -0.539", "H -3.445 -1.368 1.285", "H -3.228 -3.580 -1.223", "H 0.134 -4.799 -1.418", "H -0.224 -3.965 0.813", "H 2.940 -2.750 -0.551", "H 2.918 -0.375 -3.243", "H 1.996 -2.451 -4.019", "H -0.141 0.223 -5.095", "H -1.659 -2.965 -4.424", "H -3.253 -1.236 -3.941", "H -1.841 2.222 -2.888", "H 0.446 2.528 -2.607", "H 2.018 -0.676 1.908", "H 2.115 0.950 0.133", "H -0.495 2.673 1.454", "H -0.991 2.127 -0.090", "H 1.549 2.824 2.952", "H 1.731 1.472 3.958", "H 2.717 2.814 4.051", "H 1.556 -0.329 4.734", "H 0.269 0.216 4.058", "H 0.771 4.300 1.571", "H -0.132 4.181 2.828"]}, "notes_on_the_results": {"doubts": ["For the reactants' complex: a further imaginary mode of 118i cm⁻¹ remained, though it was pushed along that mode and relaxed again.", "The highest point of the climb is held point 1, and no saddle, so the barrier is only a rough one."]}, "run_times": ["search by a learned potential (OrbMol-v2) plus a model of solvation (39 atoms): 1,015 s on 32 vCPUs (AMD EPYC).", "convergence of saddles, with the descents to their ends, by B3LYP-D4 in C-PCM water, in PySCF, 8 runs (39 atoms): 1,572 to 6,284 s each on 16 vCPUs (AMD EPYC, Intel Xeon).", "relaxation of the lowest candidates by B3LYP-D4 in C-PCM water, in PySCF, 8 runs (26 to 39 atoms): 72 to 2,368 s each on 16 vCPUs (AMD EPYC, Intel Xeon).", "vibrations by B3LYP-D4 in C-PCM water, in PySCF, 20 runs (26 to 39 atoms): 810 to 2,212 s each on 32 vCPUs (AMD EPYC, Intel Xeon).", "def2-TZVPD single points in PySCF, in four functionals in SMD water, and in ωB97M-V also in C-PCM and a vacuum, 11 runs (39 atoms): 925 to 1,550 s each on 16 vCPUs (AMD EPYC, Intel Xeon).", "relaxation of the lowest candidates by B3LYP-D4 in C-PCM water, in PySCF, with no result as it passed its time limit: 21,604 s on 16 vCPUs (Intel Xeon).", "relaxation of the lowest candidates by B3LYP-D4 in C-PCM water, in PySCF (39 atoms): 7,693 s on 32 vCPUs (AMD EPYC).", "search by a learned potential (OrbMol-v2) plus a model of solvation, 4 runs (13 to 29 atoms): 38 to 310 s each on 16 vCPUs (AMD EPYC, Intel Xeon).", "relaxation of the lowest candidates by B3LYP-D4 in C-PCM water, in PySCF, 2 runs (3 to 13 atoms): 17 to 107 s each on 4 vCPUs (AMD EPYC).", "vibrations by B3LYP-D4 in C-PCM water, in PySCF, 2 runs (3 to 13 atoms): 7 to 149 s each on 4 vCPUs (AMD EPYC, Intel Xeon).", "search by a learned potential (OrbMol-v2) plus a model of solvation (3 atoms): 10 s on 4 vCPUs (AMD EPYC).", "ωB97M-V/def2-QZVPPD single point in SMD water, in PySCF, 9 runs (39 atoms): 418 to 536 s each on 60 vCPUs (AMD EPYC, Intel Xeon).", "def2-TZVPD single points in PySCF, in four functionals in SMD water, and in ωB97M-V also in C-PCM and a vacuum, 2 runs (26 to 29 atoms): 487 to 718 s each on 8 vCPUs (AMD EPYC, Intel Xeon).", "ωB97M-V/def2-QZVPPD single point in SMD water, in PySCF (26 atoms): 506 s on 16 vCPUs (AMD EPYC).", "def2-TZVPD single points in PySCF, in four functionals in SMD water, and in ωB97M-V also in C-PCM and a vacuum, 2 runs (3 to 13 atoms): 18 to 98 s each on 4 vCPUs (AMD EPYC).", "ωB97M-V/def2-QZVPPD single point in SMD water, in PySCF (13 atoms): 79 s on 4 vCPUs (Intel Xeon)."]}